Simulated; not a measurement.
{"formula": "CaLaSb4", "space_group": "Cmmm", "property": "orbital make-up of the electronic states", "method": {"name": "r²SCAN+rVV10, with Löwdin's projections of the states", "program": "our DFT code", "known_error": "In our tests on 61 crystals, our DFT code and VASP agreed within 0.05 eV on a centre and 1 point on a share nine times in ten, but another choice of orbitals often changes a share by 10 to 60% of itself, and typically moves a centre by 0.1 eV, or by 0.3 for an early metal's d and 0.7 for a metal's p."}, "notes": ["Our DFT code projects the states on free atoms' orbitals, made orthogonal by Löwdin's method, and our own script averages over energy, so counts and shares are approximate.", "A shell's centre is the mean energy of the middle 80% of its filled states, over all its element's atoms, and its marks are the means around their 10% and 90% points. Its count includes its share of the bonds, so a formally empty shell has one too.", "Energies are from the Fermi level, and states are counted down to −12 eV, or −17 for La 5d, Sb 5s and Sb 5p. A shell may have gaps between its marks, so its centre is a mean and needn't be a level. Weight in a distant band can pull a mark far out, and the centre too.", "Densities of states are of both spins, and are converged to about 5%, except beside narrow peaks and in dips. Those at the Fermi level are averaged over about 0.1 eV, so beside a steep edge they take in its tail.", "The rest of the states lies in shells that aren't named, such as most elements' outer s, or in no orbital, as between the atoms. Most metals' empty p shells aren't projected on, so their neighbours' counts and shares take in part of that weight.", "The empty d shell of Ca is projected on for the shares, and not for the counts.", "The d shells of Ca and La are wide enough to take in part of the neighbours' states, so their weight in the filled states and at the Fermi level can be too high.", "The f shell of La is empty in the free atom, so its count is mixed in from other states, and its weight in the filled states and at the Fermi level depends much on the projection.", "These states are calculated without spin–orbit coupling, which would split Sb 5p."], "values": {"filled_shells": {"La 5d": {"electrons_per_atom": 2.0, "centre_eV": null, "lower_mark_eV": null, "upper_mark_eV": -0.7}, "La 4f": {"electrons_per_atom": 0.2, "centre_eV": -1.26, "lower_mark_eV": -4.4, "upper_mark_eV": -0.2}, "Sb 5s": {"electrons_per_atom": 1.7, "centre_eV": -9.16, "lower_mark_eV": -10.9, "upper_mark_eV": -5.1}, "Sb 5p": {"electrons_per_atom": 3.6, "centre_eV": -2.54, "lower_mark_eV": -5.6, "upper_mark_eV": -0.8}}, "states_at_the_fermi_level_per_eV_per_atom": 0.31, "mean_states_per_eV_per_atom_in_ranges_from_the_fermi_level": {"−1.5 to 0 eV": 0.48, "−0.3 to 0 eV": 0.4, "0 to 0.3 eV": 0.27, "0 to 1.5 eV": 0.52}, "shares_at_the_fermi_level_percent": {"Sb 5p": 65, "La 5d": 13, "Ca 3d": 6, "Sb 5s": 6, "La 4f": 6, "the rest": 3}, "states_at_the_fermi_level_per_eV_per_atom_of_its_element": {"Ca 3d": 0.12, "La 5d": 0.24, "La 4f": 0.1, "Sb 5s": 0.029, "Sb 5p": 0.3}}, "structure": {"cell": {"a": 6.339, "b": 9.657, "c": 6.412}, "sites": [["Ca", "2a", 0, 0, 0], ["La", "2c", 0.5, 0, 0.5], ["Sb", "8m", 0.25, 0.25, 0.239]], "relaxed_in": "r²SCAN+rVV10", "starting_structure": "a calculated one from the Alexandria database"}, "ground_state": {"method": "r²SCAN+rVV10", "program": "our DFT code", "energy_above_hull_meV_per_atom": 107, "magnetic_order": "none"}, "notes_on_the_results": {"notes": ["Part of La 5d lies far down, among the s bands, which pull its lower mark down to −8.8 eV, and can pull its centre too, which comes out at −2.80 eV, so neither is given as a value.", "Within 1.5 eV of the Fermi level the density of states, per eV and atom and averaged over about 0.1 eV, is highest (0.84) at +1.20 eV. Within 1.5 eV of the Fermi level it is lowest (0.27) at +0.20 eV."]}, "run_times": {"this_property": ["Our DFT code, r²SCAN+rVV10 single point with density of states, 2 runs (6 atoms, 294 k-points, 1,690-point k-mesh for the density of states): 20 s each on 16 vCPUs (AMD EPYC).", "Of these, the runs added for the analysis of the shells (methods run: r²SCAN+rVV10) used 5.3 vCPU-minutes.", "Of these, the runs added for the analysis of the Fermi level (methods run: r²SCAN+rVV10) used 5.3 vCPU-minutes.", "A calculation may also rest on runs that weren't added for it."]}}